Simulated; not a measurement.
{"formula": "Ca3Zn11", "space_group": "Immm", "property": "electric field gradients and quadrupole couplings", "method": {"name": "r²SCAN", "program": "dft", "known_error": "In our tests on 74 crystals, 83 quadrupole couplings of various elements lay typically 10% from the measured ones, and within 25% four times in five, though small ones can be far off."}, "notes": ["The gradients are for atoms at rest. Vzz is the tensor's principal value of largest size. A coupling is the size of eQVzz/h, for the isotope's tabulated quadrupole moment Q (Stone, IAEA, INDC(NDS)-0833, 2021). A site's number counts its element's sites in the structure's order."], "caution": "Some of these results are doubtful; see the notes after them.", "values": {"sites": {"Ca1": {"Vzz_1e21_V_per_m2": 1.49, "asymmetry": 0.97, "isotope": "43Ca", "quadrupole_coupling_size_MHz": 1.47, "highest_NQR_line_MHz": 0.283}, "Ca2": {"Vzz_1e21_V_per_m2": -0.95, "asymmetry": 0.63, "isotope": "43Ca", "quadrupole_coupling_size_MHz": 0.938, "highest_NQR_line_MHz": 0.192}, "Zn1": {"Vzz_1e21_V_per_m2": -2.43, "asymmetry": 0.48, "Vzz_axis": "along c", "isotope": "67Zn", "quadrupole_coupling_size_MHz": 7.17, "highest_NQR_line_MHz": 2.06}, "Zn2": {"Vzz_1e21_V_per_m2": 3.52, "asymmetry": 0.68, "Vzz_axis": "along b", "isotope": "67Zn", "quadrupole_coupling_size_MHz": 10.4, "highest_NQR_line_MHz": 2.9}, "Zn3": {"Vzz_1e21_V_per_m2": 3.93, "asymmetry": 0.45, "Vzz_axis": "at 77° to its shortest bond (to Zn)", "isotope": "67Zn", "quadrupole_coupling_size_MHz": 11.6, "highest_NQR_line_MHz": 3.36}, "Zn4": {"Vzz_1e21_V_per_m2": 3.06, "asymmetry": 0.97, "isotope": "67Zn", "quadrupole_coupling_size_MHz": 9.02, "highest_NQR_line_MHz": 2.4}}}, "structure": {"cell": {"a": 4.33, "b": 9.018, "c": 12.941}, "sites": [["Ca", "2a", 0, 0, 0], ["Ca", "4i", 0, 0, 0.2983], ["Zn", "2d", 0.5, 0, 0.5], ["Zn", "4h", 0, 0.1949, 0.5], ["Zn", "8l", 0, 0.2844, 0.1294], ["Zn", "8l", 0, 0.356, 0.3347]], "relaxed_in": "r²SCAN", "starting_structure": "a calculated one from the Open Quantum Materials Database"}, "ground_state": {"method": "r²SCAN", "program": "dft", "energy_above_hull_meV_per_atom": 9, "magnetic_order": "none"}, "notes_on_the_results": {"notes": ["At Ca1 and Ca2, a coarser mesh of k-points may change the gradient by up to a quarter, or by 0.04 × 10²¹ V/m² where it is small.", "Where the asymmetry is near 1, Vzz's sign and axis say little."]}, "run_times": {"this_property": ["r²SCAN single point with electric field gradients, 2 runs (14 atoms): 14 s (400 k-points) and 21 s (768 k-points) on 16 vCPUs (AMD EPYC)."]}}